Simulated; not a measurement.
{"formula": "BaPd4In6", "space_group": "I-42m", "property": "optical response and colour of a metal", "method": {"name": "r²SCAN", "program": "dft", "known_error": "In our tests on 21 metals, its reflectance near 633 nm missed the measured one by 4 percentage points in the median, but by 19 to 28 in copper, TiN and AuAl₂, and in an earlier test by 38 in VN."}, "notes": ["The spectrum is that of independent particles, without local fields or spin–orbit coupling. The free electrons' damping isn't calculated, but taken as 0.1 eV. The transitions between bands are smeared by 0.1 eV, and their lifetimes, which would smooth peaks and dips, are left out.", "A reflectance is a flat surface's at normal incidence, and the colour is that of its mirror reflection in daylight. They and ε are means over polarisations. The film is free-standing and has that mean ε, and the sunlight is AM1.5G. The sphere is far smaller than the wavelength, and a value for a range is a mean over photon energy. The dip is the lowest clear local minimum from 390 to 750 nm, and its place is only rough.", "The lowest plasmon is taken as the first energy at which ε₁ rises through zero with an ε₂ under 2, or under 5 if that zero is sharp. The strongest peak of energy loss can lie far higher. Over 8 eV ε₁ often grazes zero, so the plasmon can be many eV wide, and another zero could have counted. Its energy hasn't been tested against measurement."], "caution": "The crystal's structure or ground state is in some doubt; see the notes after the results.", "structure": {"cell": {"a": 7.107, "c": 10.021}, "sites": [["Ba", "2a", 0, 0, 0], ["Pd", "8i", 0.1693, 0.1693, 0.4194], ["In", "4c", 0, 0.5, 0], ["In", "8i", 0.1806, 0.1806, 0.7001]], "relaxed_in": "r²SCAN", "starting_structure": "a calculated one from the Alexandria database"}, "values": {"unscreened_plasma_energy_of_free_electrons_eV": 3.05, "least_unscreened_plasma_energy_over_polarisations_eV": 2.85, "polarisation_of_plasmon_and_onset": "none, as they are those of the mean ε", "lowest_plasmon_eV": 10.99, "interband_onset_eV": null, "reflectance_percent": {"450 nm": 59, "550 nm": 61, "633 nm": 60, "650 nm": 58}, "permittivity_at_633_nm": {"ε1": -0.25, "ε2": 28}, "dip_in_reflectance": {"wavelength_nm": 700, "reflectance_percent": 55}, "interband_ε2": {"0.5 eV": 39, "0.75 eV": 26, "1 eV": 22, "1.25 eV": 37, "1.5 eV": 28, "2 eV": 28, "3 eV": 10, "5 eV": 5.1}, "plasmonic_quality_−ε1/ε2_at_633_nm": 0.01, "colour_CIELAB": {"L*": 82, "a*": 0, "b*": 2, "C*": 2}, "sunlight_absorbed_by_an_opaque_piece_percent": 41, "daylight_through_a_10_nm_film_percent": 20, "width_of_hyperbolic_range_eV": 0.0, "absorption_of_a_small_sphere_in_water_um2_per_um3": {"400 to 700 nm": 16, "700 to 1350 nm": 4.6}, "mean_interband_ε2_from_800_to_2500_nm": 30}, "ground_state": {"method": "r²SCAN", "program": "dft", "energy_above_hull_meV_per_atom": 40, "magnetic_order": "none"}, "notes_on_the_results": {"notes": ["The free electrons' plasma energy is 3.05 eV (3.2 across c and 2.9 along c). The mean ε₁ first rises through zero at 0.83 eV, but with an ε₂ of 25 that is too damped to count as a plasmon. The lowest zero that is sharp, or has little loss, is the plasmon at 10.99 eV.", "Up to 8 eV, the mean ε₂ of the transitions between bands has a local peak of 37 at 1.3 eV. It is already over 1 at 0.3 eV, the lowest energy that is looked at, so no onset is given. A clear window, in which it stays under 1 just above the plasmon, is looked for only where the plasmon lies under 5 eV.", "At 633 nm, by axis, ε is −3.9 + 27i across c and 7.0 + 29i along c. Depending on the polarisation, it reflects 61% across c and 56% along c, a contrast of 5 points.", "The absorption of a small sphere of it in water has no strong, clear peak between 0.5 and 5 eV, but rises to 97 μm² per μm³ by 5 eV. The sphere's plasmon needs ε₁ near −3.5 and a small ε₂.", "From 1.36 eV to 2.05 eV, ε₁ is negative for one polarisation and positive for another. But to count as hyperbolic it has to be larger in size than ε₂ in both, and no such range is 0.05 eV wide. Within that stretch it comes nearest at 1.98 eV, where ε is −4.8 + 27i across c and 5.5 + 29i along c.", "The remaining notes are on the crystal's structure and ground state.", "Another structure of this formula, one from Alexandria in space group P-6m2, lies 37 meV per atom below the crystal."]}, "run_times": {"this_property": ["r²SCAN single point with independent-particle optics (11 atoms, 6×6×6 k-mesh, 180 bands, k·p interpolation between the k-points): 5.2 min on 4 vCPUs (Intel Xeon)."]}}